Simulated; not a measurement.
{"material": "amorphous B₀.₇Sr₀.₃O₁.₃₅ on 4H-SiC", "family": "amorphous insulators on GaN and silicon carbide", "design": {"channel": "4H-SiC", "host": "B", "guest": "Sr", "share": 0.3, "nitrogen": 0}, "what": "one periodic stack of amorphous B₀.₇Sr₀.₃O₁.₃₅ and 4H-SiC(0001), with two interfaces", "formula": "Sr15B34C120H24O78Si120", "method": "Quenched from the melt with the learned potential PET-MAD, and partly relaxed in r²SCAN with the channel's inner planes held. The barriers use this stack's line-up, HSE06 edges for the channel, and dielectric-dependent PBE0 edges for the vibrating glass. The channel is two mirrored halves, whose backs are capped with hydrogen and face each other across a gap.", "check_against_measurements": {"summary": "Barriers for holes were compared with 18 photoemission values from three groups, mostly of simple oxides on GaN. A change of insulator within one group's values was 0.63 eV off, against 1.03 eV for predicting no change, but among the metal oxides alone it was hardly better than predicting no change. Barriers for electrons failed the same check (1.6 eV off, no better than no change), and oxynitrides, the interface's own dipole and the other properties are unchecked.", "properties": {"barrier for holes": {"bar": "missed, with an error in a change of 0.63 eV, where 0.5 was allowed and predicting no change gives 1.03", "least_change_taken_as_resolved": "0.65 eV"}}, "failed": {"barrier for electrons": "an error in a change of 1.63 eV, against a bar of 0.50 and 1.60 for predicting no change"}}, "known_limit": "Against 12 measured cases on GaN and SiC, ten of this method's conduction edges were within about 0.8 eV, as often high as low. MgO's was about 3 eV too low, and that of an oxide of Al and Ti 1.5 eV too high. So a change in the barrier for electrons between insulators was no better than predicting none.", "caveats": ["By our own rule, a cell is partly crystallised if its cations' strongest Bragg peak is over half a perfect crystal's. Glassy ones have 0.15 to 0.4 of it, and some lie between.", "The hybrid's gaps of these glasses can miss those of real films by about 2 eV either way. Silica's is 9.9 eV against a measured 8.9 (Afanas'ev and Stesmans, 2000), and MgO's barriers on GaN are 2.3 eV for holes and 0.1 for electrons, against a measured 1.2 and 2.8 (Supardan and colleagues, 2019)."], "quench_ps": 14.1, "partly_crystallised": false, "strongest_bragg_peak_of_the_cations": 0.214, "barriers_ev": {"electrons": 2.003, "holes": 2.788}, "r2scan_gap_at_one_k_point_ev": 2.153, "largest_force_left_ev_angstrom": 0.12, "structure_from_learned_potential": {"lattice_angstrom": [[9.228, 5.328, 0.0], [-9.228, 5.328, 0.0], [0.0, 0.0, 47.17]], "sites_fractional": [["Si", 0.9956, 0.5016, 0.5797], ["Si", 0.168, 0.8339, 0.5794], ["Si", 0.9942, 0.9986, 0.5804], ["Si", 0.1692, 0.3382, 0.5809], ["Si", 0.3287, 0.6729, 0.5808], ["Si", 0.3319, 0.1664, 0.5816], ["Si", 0.4928, 0.5009, 0.5818], ["Si", 0.671, 0.8375, 0.5809], ["Si", 0.5018, 0.0065, 0.5807], ["Si", 0.6725, 0.3431, 0.5811], ["Si", 0.8351, 0.6635, 0.5809], ["Si", 0.8313, 0.1684, 0.581], ["C", 0.1638, 0.6669, 0.5663], ["C", 0.3338, 0.0021, 0.5672], ["C", 0.1646, 0.1672, 0.5686], ["C", 0.3321, 0.5061, 0.5673], ["C", 0.5016, 0.8368, 0.5688], ["C", 0.499, 0.3359, 0.569], ["C", 0.6658, 0.6663, 0.5692], ["C", 0.8321, 0.003, 0.5667], ["C", 0.6672, 0.1722, 0.5678], ["C", 0.8334, 0.5022, 0.5653], ["C", 0.9999, 0.8344, 0.5679], ["C", 0.0002, 0.3345, 0.5684], ["Si", 0.1659, 0.6663, 0.527], ["Si", 0.3336, 0.0007, 0.5274], ["Si", 0.1662, 0.1666, 0.528], ["Si", 0.3331, 0.5013, 0.5275], ["Si", 0.5004, 0.8339, 0.5279], ["Si", 0.5, 0.3339, 0.5282], ["Si", 0.6662, 0.666, 0.5282], ["Si", 0.833, 0.0006, 0.5272], ["Si", 0.6668, 0.1679, 0.5277], ["Si", 0.8332, 0.5003, 0.5266], ["Si", 0.9998, 0.8331, 0.5276], ["Si", 1.0, 0.3333, 0.5278], ["C", 0.1667, 0.5, 0.5144], ["C", 0.3333, 0.8333, 0.5144], ["C", 0.1667, 1.0, 0.5144], ["C", 0.3333, 0.3333, 0.5144], ["C", 0.5, 0.6667, 0.5144], ["C", 0.5, 0.1667, 0.5144], ["C", 0.6667, 0.5, 0.5144], ["C", 0.8333, 0.8333, 0.5144], ["C", 0.6667, 1.0, 0.5144], ["C", 0.8333, 0.3333, 0.5144], ["C", 0.0, 0.6667, 0.5144], ["C", 0.0, 0.1667, 0.5144], ["Si", 0.1667, 0.5, 0.4742], ["Si", 0.3333, 0.8333, 0.4742], ["Si", 0.1667, 1.0, 0.4742], ["Si", 0.3333, 0.3333, 0.4742], ["Si", 0.5, 0.6667, 0.4742], ["Si", 0.5, 0.1667, 0.4742], ["Si", 0.6667, 0.5, 0.4742], ["Si", 0.8333, 0.8333, 0.4742], ["Si", 0.6667, 1.0, 0.4742], ["Si", 0.8333, 0.3333, 0.4742], ["Si", 0.0, 0.6667, 0.4742], ["Si", 0.0, 0.1667, 0.4742], ["C", 0.1667, 0.6667, 0.4608], ["C", 0.3333, 0.0, 0.4608], ["C", 0.1667, 0.1667, 0.4608], ["C", 0.3333, 0.5, 0.4608], ["C", 0.5, 0.8333, 0.4608], ["C", 0.5, 0.3333, 0.4608], ["C", 0.6667, 0.6667, 0.4608], ["C", 0.8333, 0.0, 0.4608], ["C", 0.6667, 0.1667, 0.4608], ["C", 0.8333, 0.5, 0.4608], ["C", 0.0, 0.8333, 0.4608], ["C", 0.0, 0.3333, 0.4608], ["Si", 0.1667, 0.6667, 0.4208], ["Si", 0.3333, 0.0, 0.4208], ["Si", 0.1667, 0.1667, 0.4208], ["Si", 0.3333, 0.5, 0.4208], ["Si", 0.5, 0.8333, 0.4208], ["Si", 0.5, 0.3333, 0.4208], ["Si", 0.6667, 0.6667, 0.4208], ["Si", 0.8333, 0.0, 0.4208], ["Si", 0.6667, 0.1667, 0.4208], ["Si", 0.8333, 0.5, 0.4208], ["Si", 0.0, 0.8333, 0.4208], ["Si", 0.0, 0.3333, 0.4208], ["C", 1.0, 0.5, 0.4076], ["C", 0.1667, 0.8333, 0.4076], ["C", 0.0, 0.0, 0.4076], ["C", 0.1667, 0.3333, 0.4076], ["C", 0.3333, 0.6667, 0.4076], ["C", 0.3333, 0.1667, 0.4076], ["C", 0.5, 0.5, 0.4076], ["C", 0.6667, 0.8333, 0.4076], ["C", 0.5, 1.0, 0.4076], ["C", 0.6667, 0.3333, 0.4076], ["C", 0.8333, 0.6667, 0.4076], ["C", 0.8333, 0.1667, 0.4076], ["Si", 1.0, 0.5, 0.3675], ["Si", 0.1667, 0.8333, 0.3675], ["Si", 0.0, 0.0, 0.3675], ["Si", 0.1667, 0.3333, 0.3675], ["Si", 0.3333, 0.6667, 0.3675], ["Si", 0.3333, 0.1667, 0.3675], ["Si", 0.5, 0.5, 0.3675], ["Si", 0.6667, 0.8333, 0.3675], ["Si", 0.5, 1.0, 0.3675], ["Si", 0.6667, 0.3333, 0.3675], ["Si", 0.8333, 0.6667, 0.3675], ["Si", 0.8333, 0.1667, 0.3675], ["C", 0.1667, 0.6667, 0.3541], ["C", 0.3333, 0.0, 0.3541], ["C", 0.1667, 0.1667, 0.3541], ["C", 0.3333, 0.5, 0.3541], ["C", 0.5, 0.8333, 0.3541], ["C", 0.5, 0.3333, 0.3541], ["C", 0.6667, 0.6667, 0.3541], ["C", 0.8333, 0.0, 0.3541], ["C", 0.6667, 0.1667, 0.3541], ["C", 0.8333, 0.5, 0.3541], ["C", 0.0, 0.8333, 0.3541], ["C", 0.0, 0.3333, 0.3541], ["H", 0.1667, 0.6667, 0.3314], ["H", 0.3333, 0.0, 0.3314], ["H", 0.1667, 0.1667, 0.3314], ["H", 0.3333, 0.5, 0.3314], ["H", 0.5, 0.8333, 0.3314], ["H", 0.5, 0.3333, 0.3314], ["H", 0.6667, 0.6667, 0.3314], ["H", 0.8333, 0.0, 0.3314], ["H", 0.6667, 0.1667, 0.3314], ["H", 0.8333, 0.5, 0.3314], ["H", 0.0, 0.8333, 0.3314], ["H", 0.0, 0.3333, 0.3314], ["Si", 0.9937, 0.4982, 0.9997], ["Si", 0.1651, 0.8346, 0.0069], ["Si", 0.0044, 0.0044, 0.9958], ["Si", 0.1678, 0.3366, 0.9973], ["Si", 0.3406, 0.6735, 0.9998], ["Si", 0.336, 0.1712, 0.9971], ["Si", 0.5008, 0.5016, 0.001], ["Si", 0.6679, 0.8367, 0.001], ["Si", 0.4945, 0.9965, 0.0008], ["Si", 0.6712, 0.337, 1.0], ["Si", 0.8228, 0.6625, 0.0005], ["Si", 0.8281, 0.1647, 0.9967], ["C", 0.1665, 0.666, 0.012], ["C", 0.3307, 0.0018, 0.0138], ["C", 0.1682, 0.1691, 0.0117], ["C", 0.3341, 0.5037, 0.0126], ["C", 0.5016, 0.8361, 0.0145], ["C", 0.5026, 0.3352, 0.0128], ["C", 0.6646, 0.669, 0.0146], ["C", 0.837, 0.0025, 0.0119], ["C", 0.6621, 0.1658, 0.0127], ["C", 0.8331, 0.503, 0.0142], ["C", 0.9952, 0.8315, 0.0116], ["C", 0.9978, 0.3338, 0.0118], ["Si", 0.1666, 0.6656, 0.0537], ["Si", 0.3333, 0.0014, 0.054], ["Si", 0.1666, 0.1675, 0.052], ["Si", 0.3334, 0.5003, 0.0529], ["Si", 0.5009, 0.8338, 0.0539], ["Si", 0.5001, 0.3333, 0.0529], ["Si", 0.6661, 0.6669, 0.054], ["Si", 0.835, 0.0017, 0.0523], ["Si", 0.6662, 0.1665, 0.0529], ["Si", 0.8327, 0.4999, 0.0537], ["Si", 0.9985, 0.8336, 0.0534], ["Si", 0.9991, 0.3324, 0.0523], ["C", 0.1667, 0.5, 0.0666], ["C", 0.3333, 0.8333, 0.0666], ["C", 0.1667, 1.0, 0.0666], ["C", 0.3333, 0.3333, 0.0666], ["C", 0.5, 0.6667, 0.0666], ["C", 0.5, 0.1667, 0.0666], ["C", 0.6667, 0.5, 0.0666], ["C", 0.8333, 0.8333, 0.0666], ["C", 0.6667, 1.0, 0.0666], ["C", 0.8333, 0.3333, 0.0666], ["C", 0.0, 0.6667, 0.0666], ["C", 0.0, 0.1667, 0.0666], ["Si", 0.1667, 0.5, 0.1068], ["Si", 0.3333, 0.8333, 0.1068], ["Si", 0.1667, 1.0, 0.1068], ["Si", 0.3333, 0.3333, 0.1068], ["Si", 0.5, 0.6667, 0.1068], ["Si", 0.5, 0.1667, 0.1068], ["Si", 0.6667, 0.5, 0.1068], ["Si", 0.8333, 0.8333, 0.1068], ["Si", 0.6667, 1.0, 0.1068], ["Si", 0.8333, 0.3333, 0.1068], ["Si", 0.0, 0.6667, 0.1068], ["Si", 0.0, 0.1667, 0.1068], ["C", 0.1667, 0.6667, 0.1201], ["C", 0.3333, 0.0, 0.1201], ["C", 0.1667, 0.1667, 0.1201], ["C", 0.3333, 0.5, 0.1201], ["C", 0.5, 0.8333, 0.1201], ["C", 0.5, 0.3333, 0.1201], ["C", 0.6667, 0.6667, 0.1201], ["C", 0.8333, 0.0, 0.1201], ["C", 0.6667, 0.1667, 0.1201], ["C", 0.8333, 0.5, 0.1201], ["C", 0.0, 0.8333, 0.1201], ["C", 0.0, 0.3333, 0.1201], ["Si", 0.1667, 0.6667, 0.1601], ["Si", 0.3333, 0.0, 0.1601], ["Si", 0.1667, 0.1667, 0.1601], ["Si", 0.3333, 0.5, 0.1601], ["Si", 0.5, 0.8333, 0.1601], ["Si", 0.5, 0.3333, 0.1601], ["Si", 0.6667, 0.6667, 0.1601], ["Si", 0.8333, 0.0, 0.1601], ["Si", 0.6667, 0.1667, 0.1601], ["Si", 0.8333, 0.5, 0.1601], ["Si", 0.0, 0.8333, 0.1601], ["Si", 0.0, 0.3333, 0.1601], ["C", 1.0, 0.5, 0.1734], ["C", 0.1667, 0.8333, 0.1734], ["C", 0.0, 0.0, 0.1734], ["C", 0.1667, 0.3333, 0.1734], ["C", 0.3333, 0.6667, 0.1734], ["C", 0.3333, 0.1667, 0.1734], ["C", 0.5, 0.5, 0.1734], ["C", 0.6667, 0.8333, 0.1734], ["C", 0.5, 1.0, 0.1734], ["C", 0.6667, 0.3333, 0.1734], ["C", 0.8333, 0.6667, 0.1734], ["C", 0.8333, 0.1667, 0.1734], ["Si", 1.0, 0.5, 0.2135], ["Si", 0.1667, 0.8333, 0.2135], ["Si", 0.0, 0.0, 0.2135], ["Si", 0.1667, 0.3333, 0.2135], ["Si", 0.3333, 0.6667, 0.2135], ["Si", 0.3333, 0.1667, 0.2135], ["Si", 0.5, 0.5, 0.2135], ["Si", 0.6667, 0.8333, 0.2135], ["Si", 0.5, 1.0, 0.2135], ["Si", 0.6667, 0.3333, 0.2135], ["Si", 0.8333, 0.6667, 0.2135], ["Si", 0.8333, 0.1667, 0.2135], ["C", 0.1667, 0.6667, 0.2269], ["C", 0.3333, 0.0, 0.2269], ["C", 0.1667, 0.1667, 0.2269], ["C", 0.3333, 0.5, 0.2269], ["C", 0.5, 0.8333, 0.2269], ["C", 0.5, 0.3333, 0.2269], ["C", 0.6667, 0.6667, 0.2269], ["C", 0.8333, 0.0, 0.2269], ["C", 0.6667, 0.1667, 0.2269], ["C", 0.8333, 0.5, 0.2269], ["C", 0.0, 0.8333, 0.2269], ["C", 0.0, 0.3333, 0.2269], ["H", 0.1667, 0.6667, 0.2496], ["H", 0.3333, 0.0, 0.2496], ["H", 0.1667, 0.1667, 0.2496], ["H", 0.3333, 0.5, 0.2496], ["H", 0.5, 0.8333, 0.2496], ["H", 0.5, 0.3333, 0.2496], ["H", 0.6667, 0.6667, 0.2496], ["H", 0.8333, 0.0, 0.2496], ["H", 0.6667, 0.1667, 0.2496], ["H", 0.8333, 0.5, 0.2496], ["H", 0.0, 0.8333, 0.2496], ["H", 0.0, 0.3333, 0.2496], ["B", 0.6517, 0.8817, 0.9412], ["B", 0.1317, 0.4307, 0.8138], ["O", 0.0268, 0.9086, 0.71], ["O", 0.1101, 0.3235, 0.8323], ["O", 0.9418, 0.0091, 0.8885], ["O", 0.1886, 0.44, 0.7872], ["O", 0.7727, 0.9396, 0.925], ["O", 0.5422, 0.4202, 0.7797], ["O", 0.4613, 0.9674, 0.967], ["O", 0.5303, 0.323, 0.8437], ["B", 0.7519, 0.2082, 0.7813], ["B", 0.4274, 0.0476, 0.8777], ["O", 0.957, 0.3488, 0.8679], ["B", 0.4079, 0.8379, 0.9493], ["O", 0.316, 0.1326, 0.8219], ["O", 0.8611, 0.5066, 0.6552], ["B", 0.2667, 0.8621, 0.9064], ["O", 0.3524, 0.7011, 0.9654], ["O", 0.7069, 0.3754, 0.615], ["O", 0.4452, 0.1459, 0.8963], ["Sr", 0.0516, 0.1435, 0.6873], ["B", 0.8001, 0.5331, 0.6796], ["O", 0.0162, 0.9917, 0.9622], ["O", 0.4184, 0.5441, 0.9009], ["O", 0.2455, 0.234, 0.7268], ["O", 0.5215, 0.6622, 0.713], ["O", 0.1014, 0.5249, 0.8282], ["B", 0.5365, 0.0906, 0.64], ["O", 0.156, 0.9762, 0.8566], ["O", 0.6975, 0.8486, 0.6158], ["O", 0.2815, 0.8151, 0.932], ["B", 0.3801, 0.8512, 0.715], ["O", 0.9739, 0.5033, 0.6139], ["O", 0.7735, 0.5131, 0.8078], ["O", 0.0333, 0.3676, 0.7134], ["O", 0.5024, 0.0145, 0.6151], ["O", 0.1548, 0.9514, 0.757], ["B", 0.4854, 0.3965, 0.8629], ["O", 0.1934, 0.3575, 0.6154], ["O", 0.1814, 0.8271, 0.614], ["Sr", 0.6249, 0.1585, 0.9309], ["B", 0.093, 0.9304, 0.7334], ["O", 0.4364, 0.9831, 0.7122], ["O", 0.206, 0.0851, 0.66], ["O", 0.4666, 0.0756, 0.8485], ["O", 0.3114, 0.6908, 0.6154], ["Sr", 0.19, 0.5248, 0.9283], ["O", 0.2129, 0.5018, 0.873], ["O", 0.6584, 0.8237, 0.9666], ["B", 0.9066, 0.9035, 0.7802], ["O", 0.8362, 0.9183, 0.6582], ["O", 0.6398, 0.8687, 0.8433], ["O", 0.3552, 0.3851, 0.8608], ["B", 0.2392, 0.7545, 0.6298], ["O", 0.2147, 0.7416, 0.6572], ["Sr", 0.8737, 0.0763, 0.8397], ["Sr", 0.8068, 0.4732, 0.8646], ["O", 0.2046, 0.8752, 0.8157], ["Sr", 0.5751, 0.6802, 0.6617], ["B", 0.6476, 0.5862, 0.9523], ["B", 0.2772, 0.5765, 0.7733], ["O", 0.4459, 0.6378, 0.8528], ["O", 0.0491, 0.2885, 0.9098], ["B", 0.8043, 0.1729, 0.6438], ["O", 0.7195, 0.2125, 0.7557], ["O", 0.8078, 0.1337, 0.8933], ["O", 0.3543, 0.1708, 0.9639], ["B", 0.8408, 0.5046, 0.6253], ["Sr", 0.2019, 0.1898, 0.9289], ["O", 0.81, 0.473, 0.7039], ["B", 0.3556, 0.516, 0.8723], ["Sr", 0.0178, 0.8214, 0.6585], ["O", 0.3461, 0.5546, 0.7501], ["O", 0.5278, 0.8686, 0.9304], ["Sr", 0.0386, 0.6757, 0.79], ["O", 0.3186, 0.4626, 0.6581], ["O", 0.7868, 0.647, 0.9656], ["B", 0.3195, 0.1198, 0.6439], ["B", 0.8424, 0.0261, 0.9021], ["O", 0.8034, 0.1574, 0.9636], ["O", 0.6548, 0.6118, 0.9243], ["B", 0.6534, 0.4635, 0.7952], ["B", 0.4399, 0.1812, 0.8378], ["B", 0.2172, 0.9832, 0.8307], ["O", 0.6636, 0.1275, 0.6538], ["O", 0.7531, 0.6298, 0.6783], ["B", 0.9455, 0.2648, 0.8923], ["O", 0.5205, 0.5119, 0.9663], ["O", 0.7833, 0.2003, 0.8066], ["B", 0.3224, 0.4356, 0.631], ["O", 0.294, 0.6993, 0.7826], ["O", 0.8424, 0.7806, 0.7685], ["Sr", 0.906, 0.8089, 0.9225], ["O", 0.9755, 0.5035, 0.9646], ["O", 0.4437, 0.12, 0.654], ["O", 0.1393, 0.8612, 0.9007], ["O", 0.3284, 0.1637, 0.6156], ["B", 0.4071, 0.6428, 0.7272], ["O", 0.7085, 0.3622, 0.9653], ["O", 0.0086, 0.5253, 0.7501], ["O", 0.9631, 0.9746, 0.6148], ["B", 0.5713, 0.5926, 0.8982], ["B", 0.8424, 0.4336, 0.9495], ["Sr", 0.0895, 0.4808, 0.6638], ["B", 0.8333, 0.9207, 0.6303], ["B", 0.5858, 0.7495, 0.8598], ["O", 0.5916, 0.4835, 0.8811], ["B", 0.3745, 0.2814, 0.7189], ["O", 0.9696, 0.0263, 0.7922], ["O", 0.8376, 0.4287, 0.9215], ["Sr", 0.6915, 0.5857, 0.7314], ["Sr", 0.3865, 0.8066, 0.8297], ["Sr", 0.2425, 0.2297, 0.7813], ["O", 0.3648, 0.8986, 0.8839], ["B", 0.0173, 0.4443, 0.7319], ["O", 0.9102, 0.2276, 0.6624], ["O", 0.5051, 0.3318, 0.7126], ["O", 0.8439, 0.641, 0.6151], ["O", 0.9665, 0.7271, 0.8652], ["B", 0.0813, 0.8487, 0.8722], ["O", 0.4596, 0.4966, 0.6165], ["O", 0.3274, 0.7132, 0.7172], ["O", 0.652, 0.7294, 0.8828], ["B", 0.0984, 0.4253, 0.8545], ["O", 0.825, 0.1579, 0.6152], ["O", 0.1824, 0.3525, 0.9637], ["Sr", 0.6637, 0.2163, 0.7058]]}, "structure_after_r2scan": {"lattice_angstrom": [[9.228, 5.328, 0.0], [-9.228, 5.328, 0.0], [0.0, 0.0, 47.17]], "sites_fractional": [["Si", 0.9964, 0.4993, 0.5792], ["Si", 0.1691, 0.8317, 0.5798], ["Si", 0.9944, 0.9961, 0.5808], ["Si", 0.1699, 0.3363, 0.5811], ["Si", 0.329, 0.6697, 0.5806], ["Si", 0.3329, 0.1647, 0.5815], ["Si", 0.494, 0.4986, 0.5814], ["Si", 0.6708, 0.8346, 0.5813], ["Si", 0.5016, 0.0031, 0.5805], ["Si", 0.6719, 0.3394, 0.5808], ["Si", 0.8348, 0.6604, 0.5815], ["Si", 0.8324, 0.1665, 0.5811], ["C", 0.1644, 0.6652, 0.5663], ["C", 0.3339, 0.0002, 0.5673], ["C", 0.1649, 0.1652, 0.5689], ["C", 0.3326, 0.5038, 0.5673], ["C", 0.5018, 0.8342, 0.5689], ["C", 0.4993, 0.3338, 0.5688], ["C", 0.6665, 0.6645, 0.5693], ["C", 0.8323, 0.0008, 0.5671], ["C", 0.6675, 0.1693, 0.5679], ["C", 0.8333, 0.5001, 0.5653], ["C", 0.0002, 0.8319, 0.5684], ["C", 0.0009, 0.3326, 0.5683], ["Si", 0.166, 0.6661, 0.527], ["Si", 0.3335, 0.0003, 0.5275], ["Si", 0.166, 0.1661, 0.5281], ["Si", 0.3331, 0.501, 0.5275], ["Si", 0.5005, 0.8333, 0.528], ["Si", 0.5001, 0.3335, 0.5281], ["Si", 0.6665, 0.6657, 0.5282], ["Si", 0.833, 0.0003, 0.5274], ["Si", 0.6669, 0.1674, 0.5277], ["Si", 0.8331, 0.5002, 0.5267], ["Si", 0.9999, 0.8326, 0.5279], ["Si", 0.0002, 0.3329, 0.5278], ["C", 0.1667, 0.5, 0.5144], ["C", 0.3333, 0.8333, 0.5144], ["C", 0.1667, 1.0, 0.5144], ["C", 0.3333, 0.3333, 0.5144], ["C", 0.5, 0.6667, 0.5144], ["C", 0.5, 0.1667, 0.5144], ["C", 0.6667, 0.5, 0.5144], ["C", 0.8333, 0.8333, 0.5144], ["C", 0.6667, 1.0, 0.5144], ["C", 0.8333, 0.3333, 0.5144], ["C", 0.0, 0.6667, 0.5144], ["C", 0.0, 0.1667, 0.5144], ["Si", 0.1667, 0.5, 0.4742], ["Si", 0.3333, 0.8333, 0.4742], ["Si", 0.1667, 1.0, 0.4742], ["Si", 0.3333, 0.3333, 0.4742], ["Si", 0.5, 0.6667, 0.4742], ["Si", 0.5, 0.1667, 0.4742], ["Si", 0.6667, 0.5, 0.4742], ["Si", 0.8333, 0.8333, 0.4742], ["Si", 0.6667, 1.0, 0.4742], ["Si", 0.8333, 0.3333, 0.4742], ["Si", 0.0, 0.6667, 0.4742], ["Si", 0.0, 0.1667, 0.4742], ["C", 0.1667, 0.6667, 0.4608], ["C", 0.3333, 0.0, 0.4608], ["C", 0.1667, 0.1667, 0.4608], ["C", 0.3333, 0.5, 0.4608], ["C", 0.5, 0.8333, 0.4608], ["C", 0.5, 0.3333, 0.4608], ["C", 0.6667, 0.6667, 0.4608], ["C", 0.8333, 0.0, 0.4608], ["C", 0.6667, 0.1667, 0.4608], ["C", 0.8333, 0.5, 0.4608], ["C", 0.0, 0.8333, 0.4608], ["C", 0.0, 0.3333, 0.4608], ["Si", 0.1667, 0.6667, 0.4208], ["Si", 0.3333, 0.0, 0.4208], ["Si", 0.1667, 0.1667, 0.4208], ["Si", 0.3333, 0.5, 0.4208], ["Si", 0.5, 0.8333, 0.4208], ["Si", 0.5, 0.3333, 0.4208], ["Si", 0.6667, 0.6667, 0.4208], ["Si", 0.8333, 0.0, 0.4208], ["Si", 0.6667, 0.1667, 0.4208], ["Si", 0.8333, 0.5, 0.4208], ["Si", 0.0, 0.8333, 0.4208], ["Si", 0.0, 0.3333, 0.4208], ["C", 1.0, 0.5, 0.4076], ["C", 0.1667, 0.8333, 0.4076], ["C", 0.0, 0.0, 0.4076], ["C", 0.1667, 0.3333, 0.4076], ["C", 0.3333, 0.6667, 0.4076], ["C", 0.3333, 0.1667, 0.4076], ["C", 0.5, 0.5, 0.4076], ["C", 0.6667, 0.8333, 0.4076], ["C", 0.5, 1.0, 0.4076], ["C", 0.6667, 0.3333, 0.4076], ["C", 0.8333, 0.6667, 0.4076], ["C", 0.8333, 0.1667, 0.4076], ["Si", 1.0, 0.5, 0.3675], ["Si", 0.1667, 0.8333, 0.3675], ["Si", 0.0, 0.0, 0.3675], ["Si", 0.1667, 0.3333, 0.3675], ["Si", 0.3333, 0.6667, 0.3675], ["Si", 0.3333, 0.1667, 0.3675], ["Si", 0.5, 0.5, 0.3675], ["Si", 0.6667, 0.8333, 0.3675], ["Si", 0.5, 1.0, 0.3675], ["Si", 0.6667, 0.3333, 0.3675], ["Si", 0.8333, 0.6667, 0.3675], ["Si", 0.8333, 0.1667, 0.3675], ["C", 0.1667, 0.6667, 0.3541], ["C", 0.3333, 0.0, 0.3541], ["C", 0.1667, 0.1667, 0.3541], ["C", 0.3333, 0.5, 0.3541], ["C", 0.5, 0.8333, 0.3541], ["C", 0.5, 0.3333, 0.3541], ["C", 0.6667, 0.6667, 0.3541], ["C", 0.8333, 0.0, 0.3541], ["C", 0.6667, 0.1667, 0.3541], ["C", 0.8333, 0.5, 0.3541], ["C", 0.0, 0.8333, 0.3541], ["C", 0.0, 0.3333, 0.3541], ["H", 0.1667, 0.6667, 0.3314], ["H", 0.3333, 0.0, 0.3314], ["H", 0.1667, 0.1667, 0.3314], ["H", 0.3333, 0.5, 0.3314], ["H", 0.5, 0.8333, 0.3314], ["H", 0.5, 0.3333, 0.3314], ["H", 0.6667, 0.6667, 0.3314], ["H", 0.8333, 0.0, 0.3314], ["H", 0.6667, 0.1667, 0.3314], ["H", 0.8333, 0.5, 0.3314], ["H", 0.0, 0.8333, 0.3314], ["H", 0.0, 0.3333, 0.3314], ["Si", 0.9949, 0.4967, 0.0003], ["Si", 0.1656, 0.8333, 0.0069], ["Si", 0.0038, 0.0005, 0.9966], ["Si", 0.1683, 0.3345, 0.9978], ["Si", 0.3402, 0.6716, 0.0], ["Si", 0.3361, 0.1689, 0.9977], ["Si", 0.5013, 0.4999, 0.0012], ["Si", 0.6679, 0.834, 0.0014], ["Si", 0.4947, 0.9944, 0.0008], ["Si", 0.672, 0.3349, 0.0003], ["Si", 0.824, 0.6608, 0.0013], ["Si", 0.8296, 0.1621, 0.9973], ["C", 0.1667, 0.6648, 0.0123], ["C", 0.3314, 0.0001, 0.0139], ["C", 0.1678, 0.1669, 0.012], ["C", 0.3345, 0.5022, 0.0127], ["C", 0.5019, 0.8343, 0.0146], ["C", 0.5032, 0.3337, 0.0129], ["C", 0.6648, 0.6672, 0.0149], ["C", 0.8368, 0.9999, 0.0123], ["C", 0.6628, 0.1638, 0.0126], ["C", 0.8337, 0.501, 0.0145], ["C", 0.9958, 0.8294, 0.0123], ["C", 0.9985, 0.332, 0.012], ["Si", 0.1666, 0.6656, 0.0538], ["Si", 0.3333, 0.001, 0.054], ["Si", 0.1664, 0.167, 0.0521], ["Si", 0.3337, 0.5003, 0.0529], ["Si", 0.501, 0.8335, 0.0538], ["Si", 0.5003, 0.333, 0.0529], ["Si", 0.666, 0.6665, 0.054], ["Si", 0.8349, 0.0011, 0.0524], ["Si", 0.666, 0.1659, 0.0528], ["Si", 0.8328, 0.4995, 0.0538], ["Si", 0.9987, 0.833, 0.0537], ["Si", 0.9991, 0.332, 0.0523], ["C", 0.1667, 0.5, 0.0666], ["C", 0.3333, 0.8333, 0.0666], ["C", 0.1667, 1.0, 0.0666], ["C", 0.3333, 0.3333, 0.0666], ["C", 0.5, 0.6667, 0.0666], ["C", 0.5, 0.1667, 0.0666], ["C", 0.6667, 0.5, 0.0666], ["C", 0.8333, 0.8333, 0.0666], ["C", 0.6667, 1.0, 0.0666], ["C", 0.8333, 0.3333, 0.0666], ["C", 0.0, 0.6667, 0.0666], ["C", 0.0, 0.1667, 0.0666], ["Si", 0.1667, 0.5, 0.1068], ["Si", 0.3333, 0.8333, 0.1068], ["Si", 0.1667, 1.0, 0.1068], ["Si", 0.3333, 0.3333, 0.1068], ["Si", 0.5, 0.6667, 0.1068], ["Si", 0.5, 0.1667, 0.1068], ["Si", 0.6667, 0.5, 0.1068], ["Si", 0.8333, 0.8333, 0.1068], ["Si", 0.6667, 1.0, 0.1068], ["Si", 0.8333, 0.3333, 0.1068], ["Si", 0.0, 0.6667, 0.1068], ["Si", 0.0, 0.1667, 0.1068], ["C", 0.1667, 0.6667, 0.1201], ["C", 0.3333, 0.0, 0.1201], ["C", 0.1667, 0.1667, 0.1201], ["C", 0.3333, 0.5, 0.1201], ["C", 0.5, 0.8333, 0.1201], ["C", 0.5, 0.3333, 0.1201], ["C", 0.6667, 0.6667, 0.1201], ["C", 0.8333, 0.0, 0.1201], ["C", 0.6667, 0.1667, 0.1201], ["C", 0.8333, 0.5, 0.1201], ["C", 0.0, 0.8333, 0.1201], ["C", 0.0, 0.3333, 0.1201], ["Si", 0.1667, 0.6667, 0.1601], ["Si", 0.3333, 0.0, 0.1601], ["Si", 0.1667, 0.1667, 0.1601], ["Si", 0.3333, 0.5, 0.1601], ["Si", 0.5, 0.8333, 0.1601], ["Si", 0.5, 0.3333, 0.1601], ["Si", 0.6667, 0.6667, 0.1601], ["Si", 0.8333, 0.0, 0.1601], ["Si", 0.6667, 0.1667, 0.1601], ["Si", 0.8333, 0.5, 0.1601], ["Si", 0.0, 0.8333, 0.1601], ["Si", 0.0, 0.3333, 0.1601], ["C", 1.0, 0.5, 0.1734], ["C", 0.1667, 0.8333, 0.1734], ["C", 0.0, 0.0, 0.1734], ["C", 0.1667, 0.3333, 0.1734], ["C", 0.3333, 0.6667, 0.1734], ["C", 0.3333, 0.1667, 0.1734], ["C", 0.5, 0.5, 0.1734], ["C", 0.6667, 0.8333, 0.1734], ["C", 0.5, 1.0, 0.1734], ["C", 0.6667, 0.3333, 0.1734], ["C", 0.8333, 0.6667, 0.1734], ["C", 0.8333, 0.1667, 0.1734], ["Si", 1.0, 0.5, 0.2135], ["Si", 0.1667, 0.8333, 0.2135], ["Si", 0.0, 0.0, 0.2135], ["Si", 0.1667, 0.3333, 0.2135], ["Si", 0.3333, 0.6667, 0.2135], ["Si", 0.3333, 0.1667, 0.2135], ["Si", 0.5, 0.5, 0.2135], ["Si", 0.6667, 0.8333, 0.2135], ["Si", 0.5, 1.0, 0.2135], ["Si", 0.6667, 0.3333, 0.2135], ["Si", 0.8333, 0.6667, 0.2135], ["Si", 0.8333, 0.1667, 0.2135], ["C", 0.1667, 0.6667, 0.2269], ["C", 0.3333, 0.0, 0.2269], ["C", 0.1667, 0.1667, 0.2269], ["C", 0.3333, 0.5, 0.2269], ["C", 0.5, 0.8333, 0.2269], ["C", 0.5, 0.3333, 0.2269], ["C", 0.6667, 0.6667, 0.2269], ["C", 0.8333, 0.0, 0.2269], ["C", 0.6667, 0.1667, 0.2269], ["C", 0.8333, 0.5, 0.2269], ["C", 0.0, 0.8333, 0.2269], ["C", 0.0, 0.3333, 0.2269], ["H", 0.1667, 0.6667, 0.2496], ["H", 0.3333, 0.0, 0.2496], ["H", 0.1667, 0.1667, 0.2496], ["H", 0.3333, 0.5, 0.2496], ["H", 0.5, 0.8333, 0.2496], ["H", 0.5, 0.3333, 0.2496], ["H", 0.6667, 0.6667, 0.2496], ["H", 0.8333, 0.0, 0.2496], ["H", 0.6667, 0.1667, 0.2496], ["H", 0.8333, 0.5, 0.2496], ["H", 0.0, 0.8333, 0.2496], ["H", 0.0, 0.3333, 0.2496], ["B", 0.652, 0.8705, 0.9413], ["B", 0.1453, 0.3904, 0.8167], ["O", 0.0467, 0.9019, 0.7097], ["O", 0.1103, 0.2868, 0.8367], ["O", 0.9533, 0.9987, 0.8909], ["O", 0.2118, 0.3984, 0.7912], ["O", 0.772, 0.9206, 0.9249], ["O", 0.5853, 0.391, 0.7792], ["O", 0.4632, 0.9646, 0.9668], ["O", 0.5345, 0.3022, 0.8433], ["B", 0.7902, 0.1222, 0.7739], ["B", 0.4438, 0.0293, 0.8759], ["O", 0.9624, 0.338, 0.8695], ["B", 0.4092, 0.8348, 0.9493], ["O", 0.3267, 0.1092, 0.82], ["O", 0.8616, 0.4879, 0.6549], ["B", 0.2744, 0.8575, 0.9048], ["O", 0.3506, 0.6982, 0.9655], ["O", 0.7058, 0.3683, 0.6148], ["O", 0.4679, 0.1294, 0.8945], ["Sr", 0.0568, 0.1306, 0.6866], ["B", 0.8186, 0.518, 0.6808], ["O", 0.0145, 0.9815, 0.9631], ["O", 0.4266, 0.5256, 0.9014], ["O", 0.2724, 0.2316, 0.7202], ["O", 0.5392, 0.6226, 0.7158], ["O", 0.1145, 0.4904, 0.8288], ["B", 0.5346, 0.082, 0.6395], ["O", 0.1475, 0.9546, 0.8521], ["O", 0.6972, 0.8427, 0.6163], ["O", 0.286, 0.815, 0.9311], ["B", 0.4193, 0.8129, 0.7141], ["O", 0.9745, 0.499, 0.6135], ["O", 0.7989, 0.4716, 0.812], ["O", 0.0688, 0.3562, 0.7109], ["O", 0.5011, 0.0056, 0.6149], ["O", 0.225, 0.9772, 0.7501], ["B", 0.4913, 0.3785, 0.8621], ["O", 0.1957, 0.357, 0.6158], ["O", 0.1844, 0.8226, 0.6145], ["Sr", 0.634, 0.1529, 0.9315], ["B", 0.1395, 0.9391, 0.7294], ["O", 0.4894, 0.9387, 0.7058], ["O", 0.203, 0.0702, 0.6587], ["O", 0.4803, 0.0572, 0.8466], ["O", 0.3096, 0.6816, 0.6155], ["Sr", 0.1987, 0.5165, 0.9282], ["O", 0.2191, 0.4805, 0.8745], ["O", 0.6578, 0.8162, 0.967], ["B", 0.9746, 0.8732, 0.7808], ["O", 0.8359, 0.9, 0.6586], ["O", 0.6638, 0.8491, 0.8435], ["O", 0.3665, 0.3772, 0.8591], ["B", 0.2387, 0.7453, 0.6299], ["O", 0.2107, 0.7265, 0.6574], ["Sr", 0.9143, 0.0265, 0.8391], ["Sr", 0.8127, 0.4563, 0.8687], ["O", 0.2181, 0.8497, 0.8146], ["Sr", 0.5907, 0.6557, 0.6628], ["B", 0.6513, 0.5759, 0.9529], ["B", 0.2975, 0.5333, 0.7767], ["O", 0.4537, 0.6314, 0.8546], ["O", 0.0472, 0.2768, 0.9119], ["B", 0.8036, 0.1647, 0.6438], ["O", 0.7687, 0.1334, 0.7479], ["O", 0.812, 0.1177, 0.894], ["O", 0.353, 0.1665, 0.9645], ["B", 0.8402, 0.4947, 0.6251], ["Sr", 0.1911, 0.1757, 0.9309], ["O", 0.8399, 0.4583, 0.7043], ["B", 0.3644, 0.5031, 0.8727], ["Sr", 0.0216, 0.8088, 0.6579], ["O", 0.3674, 0.5107, 0.7537], ["O", 0.53, 0.8625, 0.9307], ["Sr", 0.059, 0.6256, 0.7925], ["O", 0.3263, 0.452, 0.6585], ["O", 0.7893, 0.6417, 0.9665], ["B", 0.3193, 0.1109, 0.643], ["B", 0.8466, 0.0117, 0.9028], ["O", 0.8091, 0.1521, 0.964], ["O", 0.6616, 0.5892, 0.9246], ["B", 0.6869, 0.4269, 0.797], ["B", 0.4487, 0.1604, 0.8365], ["B", 0.2232, 0.9596, 0.8279], ["O", 0.6631, 0.1217, 0.6529], ["O", 0.774, 0.617, 0.6819], ["B", 0.9471, 0.2502, 0.8932], ["O", 0.523, 0.509, 0.9666], ["O", 0.8076, 0.1074, 0.7997], ["B", 0.3277, 0.4307, 0.6309], ["O", 0.313, 0.6569, 0.7852], ["O", 0.914, 0.7466, 0.7706], ["Sr", 0.9129, 0.7943, 0.923], ["O", 0.9789, 0.5028, 0.9651], ["O", 0.4406, 0.1087, 0.6538], ["O", 0.1526, 0.8674, 0.8987], ["O", 0.3342, 0.1642, 0.6156], ["B", 0.4263, 0.6019, 0.7307], ["O", 0.7123, 0.3581, 0.9656], ["O", 0.0175, 0.4673, 0.7532], ["O", 0.9628, 0.9707, 0.6152], ["B", 0.5783, 0.5705, 0.8986], ["B", 0.8467, 0.4298, 0.9501], ["Sr", 0.0932, 0.4648, 0.6611], ["B", 0.8327, 0.9103, 0.6306], ["B", 0.5993, 0.7324, 0.8605], ["O", 0.5939, 0.4591, 0.8815], ["B", 0.4015, 0.2687, 0.7141], ["O", 0.0311, 0.9969, 0.7921], ["O", 0.8436, 0.423, 0.922], ["Sr", 0.7238, 0.5643, 0.7334], ["Sr", 0.4246, 0.8067, 0.8269], ["Sr", 0.2915, 0.216, 0.7755], ["O", 0.3677, 0.8802, 0.882], ["B", 0.0406, 0.4119, 0.7319], ["O", 0.9027, 0.2104, 0.6641], ["O", 0.5338, 0.3082, 0.7124], ["O", 0.8416, 0.6335, 0.6161], ["O", 0.966, 0.7134, 0.8676], ["B", 0.084, 0.8381, 0.8712], ["O", 0.4635, 0.4925, 0.6163], ["O", 0.3515, 0.6803, 0.7231], ["O", 0.6629, 0.707, 0.8833], ["B", 0.1031, 0.4022, 0.8562], ["O", 0.8327, 0.1593, 0.6155], ["O", 0.1834, 0.3483, 0.9643], ["Sr", 0.6956, 0.1961, 0.704]]}, "definitions": "The barrier for holes is the channel's valence edge less the insulator's, and that for electrons is the insulator's conduction edge less the channel's. By our own rule, the glass's valence edge passes over one filled level for every 20 anions, which in oxides usually puts it 0.2 to 0.7 eV under the highest, and with nitrogen can put it further. Its conduction edge passes over up to as many empty levels that are spread over fewer than ten atoms.", "run_times": ["r²SCAN and HSE06 on the channel's crystal (8 atoms): 8 s on 16 vCPUs (Intel Xeon).", "melt, quench and vibrations of the glass with PET-MAD, 6 runs (122 atoms): 3,415 to 3,608 s each on 4 vCPUs (AMD EPYC).", "r²SCAN relaxation of the glass in the DFT code, 6 runs (122 atoms): 306 to 1,105 s each on 16 vCPUs (AMD EPYC, Intel Xeon).", "levels of the glass in the DFT code, once with HSE06 and twice with dielectric-dependent PBE0, 6 runs (122 atoms): 267 to 363 s each on 16 vCPUs (AMD EPYC).", "melt and quench of the insulator on the channel with PET-MAD, 10 runs (295 atoms): 872 to 2,196 s each on 16 vCPUs (AMD EPYC, Intel Xeon).", "r²SCAN relaxation of the stack in the DFT code, 10 runs (391 atoms): 268 to 475 s each on 16 vCPUs (AMD EPYC, Intel Xeon)."]}